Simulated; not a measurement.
{"material": "amorphous Hf₆₆Ta₂₈Ti₆ oxide", "family": "amorphous high-κ oxides", "design": {"base": "Hf", "second": "Ti", "second_percent": 6, "third": "Ta", "third_percent": 28, "fourth": null, "fourth_percent": 0, "nitrogen": 0}, "nominal_atomic_percent": {"Hf": 21.02, "O": 68.15, "Ta": 8.92, "Ti": 1.91}, "method": "One cell of this glass, which learned potentials quenched from the melt and DFT then relaxed. One cell's values scatter about the glass's. Springs kept the hot anions from pairing. So fast a quench leaves more disorder than a real glass has, and the composition may really crystallise or unmix. VASP then calculated the cells in r²SCAN+rVV10 at one k-point, without spin. A cell counts as relaxed if no force is over 0.15 eV/Å. A learned potential proposes how the ions follow a strain or a field, and directions in which it slides are pinned. That can leave one cell's modulus a fifth too high. The moduli are Voigt's averages, an upper bound. Neighbours are counted within 1.32 times the cation's usual distance to its three nearest anions, and their means are over the cations. The mean bond length averages each kind of bond's median. The formation energy is from the elements' crystals and molecules, whose runs had their own cutoff and k-meshes, with no correction. The electrons' responses are plain r²SCAN's. The spectrum is of independent electrons on a finer mesh, with the empty bands raised by HSE06's shift. Tauc's line is fitted where α is 30,000 to 200,000 per cm, and no gap is given where it ends well below the cells' lowest transitions. The index is at 633 nm, from ε∞ in a finite field, with that spectrum's dispersion.", "check_against_measurements": {"summary": "Against measurements on dense films and bulk glasses of oxides and oxynitrides, this method's mean error, and its root-mean-square error in a change, were: density 1% low and 5% (45 cases); Young's modulus 18% low and 21% (29 cases); index 1% high and 3% (34 cases); dielectric constant κ 3% low and 37% (76 cases); Tauc gap 13% low and 23% (31 cases, and 1 with no value). Over amorphous materials of all sorts, they were 1% high and 2% for 50 bond lengths, and 1% high and 13% for 53 coordination numbers. No formation energy or thermal conductivity was compared.", "properties": {"density": {"bar": "met", "least_change_taken_as_resolved": "12%"}, "Young's modulus": {"bar": "missed, with an error in a change of 21% (23% among films), against a bar of 11% and 64% for predicting no change", "least_change_taken_as_resolved": "26%"}, "refractive index": {"bar": "missed, with an error in a change of 4.1% among films, against a bar of 3.5% and 19% for predicting no change", "least_change_taken_as_resolved": "7%"}, "dielectric constant κ": {"bar": "missed, with an error in a change of 37% (45% among films), against a bar of 15% and 90% for predicting no change", "least_change_taken_as_resolved": "57%"}, "Tauc gap": {"bar": "missed, with an error in a change of 23%, against a bar of 9% and 39% for predicting no change", "least_change_taken_as_resolved": "26%"}, "mean bond length": {"bar": "missed, with an error in a change of 2.7% among films, against a bar of 2% and 22% for predicting no change", "least_change_taken_as_resolved": "4%"}, "mean coordination number": {"bar": "missed, with an error in a change of 13% (15% among films), against a bar of 10% and 69% for predicting no change", "least_change_taken_as_resolved": "17%"}}}, "atoms_in_the_cell": {"Hf": 21, "O": 69, "Ta": 10, "Ti": 1}, "density_g_per_cm3": 8.921, "youngs_modulus_gpa": 146.727, "mean_coordination": 6.281, "mean_bond_length_angstrom": 2.066, "formation_energy_ev_per_atom": -3.483, "bulk_modulus_gpa": 125.17, "shear_modulus_gpa": 56.233, "failures": [], "structure_from_the_learned_potential": {"cubic_cell_side_angstrom": 10.94, "positions_angstrom": {"Hf": [[10.892, 7.114, 4.7], [0.492, 0.731, 9.677], [1.78, 6.017, 7.081], [9.598, 10.118, 5.465], [4.942, 6.869, 7.338], [8.231, 7.03, 7.165], [7.894, 0.461, 2.641], [5.852, 10.749, 0.004], [0.012, 1.681, 3.143], [8.408, 10.024, 8.626], [4.734, 10.855, 7.872], [6.116, 9.19, 5.452], [9.127, 5.341, 2.051], [2.653, 9.4, 10.644], [7.018, 5.408, 10.173], [6.954, 5.691, 4.289], [8.752, 2.232, 10.853], [3.51, 5.674, 4.078], [1.282, 9.734, 7.084], [1.862, 1.754, 6.279], [8.091, 3.663, 7.597]], "O": [[4.326, 9.939, 9.641], [5.774, 0.171, 6.113], [5.838, 7.639, 1.107], [2.077, 0.435, 10.875], [6.538, 6.641, 8.552], [1.35, 9.692, 9.12], [8.498, 0.426, 6.763], [4.008, 9.991, 1.306], [0.824, 2.715, 4.699], [7.526, 9.2, 10.46], [7.752, 4.393, 3.06], [7.474, 8.968, 7.144], [1.564, 0.713, 2.584], [6.758, 2.622, 6.522], [0.672, 0.13, 5.608], [10.863, 9.064, 3.914], [9.876, 5.271, 4.226], [10.647, 5.908, 6.633], [9.089, 9.567, 1.923], [0.918, 6.268, 9.107], [3.517, 3.823, 3.338], [10.88, 3.666, 2.285], [5.442, 4.466, 4.757], [7.242, 1.151, 0.708], [8.737, 5.405, 8.818], [1.3, 7.917, 6.267], [9.563, 0.177, 9.969], [10.516, 7.972, 0.146], [4.615, 1.411, 0.204], [0.06, 2.508, 10.65], [2.031, 5.471, 0.81], [2.808, 4.082, 9.644], [6.567, 0.108, 8.976], [2.426, 2.806, 1.179], [4.302, 1.305, 2.99], [8.891, 2.505, 8.932], [1.468, 5.653, 4.803], [6.339, 7.177, 5.768], [2.915, 10.933, 6.906], [7.842, 5.27, 6.19], [9.578, 3.166, 6.311], [3.229, 6.838, 8.53], [8.001, 7.006, 2.78], [8.106, 4.081, 0.464], [5.23, 6.558, 3.319], [7.656, 10.135, 4.49], [10.244, 9.812, 7.394], [1.49, 3.973, 6.813], [3.731, 2.246, 5.596], [8.305, 6.644, 0.285], [3.416, 7.597, 0.278], [1.469, 9.249, 1.379], [4.249, 1.857, 8.295], [6.605, 9.944, 1.871], [9.255, 7.932, 5.575], [4.914, 5.276, 10.467], [9.493, 1.462, 1.737], [2.877, 7.281, 2.96], [9.417, 0.823, 4.153], [6.709, 1.736, 3.859], [0.966, 1.443, 7.988], [10.435, 5.187, 0.242], [3.562, 6.314, 5.973], [4.749, 8.871, 7.052], [4.852, 9.119, 3.889], [9.246, 7.924, 8.748], [4.614, 4.694, 7.634], [10.766, 6.854, 2.566], [6.526, 3.671, 9.199]], "Ta": [[3.203, 1.086, 1.484], [3.126, 5.952, 10.29], [4.399, 8.166, 2.363], [0.954, 3.882, 0.73], [7.593, 8.324, 1.224], [4.567, 3.526, 8.99], [4.784, 2.718, 4.2], [10.817, 8.651, 1.988], [10.155, 6.616, 9.85], [10.844, 4.238, 5.542]], "Ti": [[7.266, 1.178, 5.649]]}}, "structure_relaxed_by_dft": {"cubic_cell_side_angstrom": 10.769, "positions_angstrom": {"Hf": [[0.035, 6.957, 4.67], [0.551, 0.69, 9.574], [1.863, 5.701, 7.027], [9.53, 9.96, 5.364], [4.721, 7.058, 7.371], [8.053, 6.978, 7.093], [7.868, 0.423, 2.586], [5.87, 10.668, 10.673], [0.126, 1.702, 3.05], [8.33, 9.939, 8.47], [4.805, 0.223, 7.557], [6.069, 9.107, 5.237], [9.055, 5.196, 2.04], [2.859, 9.121, 10.193], [6.706, 5.501, 10.177], [6.826, 5.584, 4.245], [8.688, 2.286, 10.714], [3.429, 5.505, 4.023], [1.322, 9.519, 7.005], [1.914, 1.719, 6.222], [7.746, 3.715, 7.565]], "O": [[4.386, 10.001, 9.321], [5.862, 0.263, 5.834], [5.875, 7.253, 0.895], [2.321, 0.517, 10.606], [6.321, 6.693, 8.508], [1.284, 9.544, 9.029], [8.406, 0.436, 6.63], [4.128, 9.772, 1.099], [0.766, 2.663, 4.687], [7.342, 9.152, 10.246], [7.638, 4.266, 3.054], [7.379, 8.896, 6.988], [1.549, 0.284, 3.14], [6.511, 2.602, 6.447], [0.678, 0.082, 5.569], [0.045, 8.873, 3.839], [9.704, 5.188, 4.226], [10.485, 5.687, 6.676], [9.158, 9.293, 1.749], [1.086, 5.987, 9.018], [3.495, 3.815, 2.958], [10.544, 3.655, 2.245], [5.277, 4.317, 4.622], [7.166, 1.203, 0.763], [8.511, 5.379, 8.709], [1.346, 7.678, 6.224], [9.424, 0.232, 9.844], [10.734, 7.728, 0.1], [4.853, 1.813, 10.367], [0.03, 2.524, 10.364], [1.942, 5.428, 0.895], [2.556, 3.651, 10.079], [6.566, 0.295, 8.733], [1.737, 2.215, 1.656], [4.273, 1.314, 2.394], [8.535, 2.479, 8.814], [1.486, 5.407, 4.813], [6.188, 7.104, 5.711], [2.909, 10.757, 6.823], [7.676, 5.22, 6.115], [9.126, 3.007, 6.114], [3.202, 7.513, 8.765], [7.848, 6.908, 2.781], [7.823, 4.097, 0.447], [5.155, 6.391, 3.19], [7.704, 9.836, 4.253], [10.105, 9.613, 7.286], [1.414, 3.738, 6.8], [3.638, 2.002, 5.081], [8.371, 6.627, 0.242], [3.379, 7.414, 0.441], [1.656, 9.372, 1.274], [3.918, 2.141, 7.818], [6.569, 9.728, 1.817], [9.18, 7.759, 5.523], [4.691, 5.066, 10.573], [9.512, 1.261, 1.645], [2.783, 7.181, 3.011], [9.255, 0.966, 4.128], [6.616, 1.697, 3.68], [0.871, 1.339, 7.852], [10.265, 4.981, 0.192], [3.627, 6.128, 5.962], [4.708, 8.96, 6.846], [4.774, 9.001, 3.687], [9.155, 7.83, 8.659], [3.55, 5.134, 8.264], [10.644, 6.692, 2.519], [6.115, 3.947, 8.863]], "Ta": [[2.742, 0.462, 1.72], [2.983, 5.857, 10.093], [4.351, 7.876, 2.236], [1.033, 3.763, 0.7], [7.535, 8.167, 1.215], [4.329, 3.203, 9.309], [4.734, 2.612, 3.783], [0.105, 8.477, 1.918], [10.045, 6.445, 9.663], [10.523, 4.085, 5.562]], "Ti": [[7.412, 1.431, 5.506]]}}, "run_times": ["melt and quench on the learned potential PET-MAD-S 1.6 (with VASP's single points, to correct its pressure), 6 runs (97 to 104 atoms): 7,243 to 13,812 s each on 4 vCPUs (AMD EPYC).", "r²SCAN+rVV10 relaxation in VASP, 6 runs (97 to 104 atoms): 381 to 7,784 s each on 16 vCPUs (AMD EPYC, Intel Xeon).", "r²SCAN response to a field in VASP, 4 runs (97 to 104 atoms): 888 to 3,550 s each on 16 vCPUs (AMD EPYC, Intel Xeon).", "r²SCAN+rVV10 force constants in VASP, 4 runs (97 to 104 atoms): 687 to 1,186 s each on 16 vCPUs (AMD EPYC, Intel Xeon).", "r²SCAN+rVV10 elastic constants in VASP, 6 runs (97 to 104 atoms): 1,198 to 3,466 s each on 16 vCPUs (AMD EPYC, Intel Xeon).", "HSE06 levels in VASP, 4 runs (97 to 104 atoms): 235 to 416 s each on 16 vCPUs (AMD EPYC, Intel Xeon).", "r²SCAN optical spectrum in VASP, 4 runs (97 to 104 atoms): 751 to 966 s each on 16 vCPUs (AMD EPYC)."]}